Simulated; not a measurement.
{"formula": "Mg2SnO4", "space_group": "P4_122", "property": "large polarons", "method": {"name": "r²SCAN, by Fröhlich's model and Feynman's solution of it, from the band masses, the Born charges and the vibrations at Γ", "program": "dft", "known_error": "In our tests on six simple semiconductors and halides, the electrons' coupling lay within 20% of the value that follows from measurements in five (listed by Devreese, arXiv:cond-mat/0004497) and was half of it in CuCl (whose measured phonon we took from memory), and holes, edges of d or f bands and compounds of Pb, Bi or Po weren't tested."}, "notes": ["Spin–orbit coupling is left out. Where an edge is made of the levels of Sn, other than s levels, it can change that carrier's mass severalfold, and the other values change with the mass.", "Masses are in electron masses, at the polar phonons' energy from each band edge, and α is the Fröhlich coupling. The model leaves out short-range forces, which can trap a carrier whatever its α.", "The remaining notes are on the crystal's structure and ground state.", "The gap in r²SCAN is typically 20 to 30% too narrow, by our tests."], "values": {"electron_frohlich_coupling": 1.41, "electron_polaron_binding_meV": 116, "electron_polaron_mass_m_e": 0.46, "hole_frohlich_coupling": 3.95, "hole_polaron_binding_meV": 336, "hole_polaron_mass_m_e": null, "mean_longitudinal_polar_phonon_meV": 80}, "structure": {"cell": {"a": 6.113, "c": 8.635}, "sites": [["Mg", "4a", 0, 0.2326, 0], ["Mg", "4c", 0.251, 0.251, 0.375], ["Sn", "4b", 0.5, 0.2343, 0], ["O", "8d", 0.0132, 0.2532, 0.7578], ["O", "8d", 0.2552, 0.4782, 0.9905]], "relaxed_in": "r²SCAN", "starting_structure": "a calculated one from the Alexandria database"}, "ground_state": {"method": "r²SCAN", "program": "dft", "energy_above_hull_meV_per_atom": 0, "magnetic_order": "none"}, "notes_on_the_results": {"notes": ["ε∞ is 3.25 and ε₀ is 8.02, and 1/ε∞ − 1/ε₀, as a mean over directions, is 0.183. The longitudinal polar modes that screen most lie between 62 and 89 meV.", "Electrons, at Γ: the conductivity mass is 0.36, and α uses ⟨√m⟩² = 0.35. Summed over the polar modes, α is 1.41, and with a mean phonon of 80 meV the length √(ħ/2mω) is 11.6 Å. The polaron is bound by 116 meV, and its mass is 0.46.", "Holes, at X: the conductivity mass is 2.8, and α uses ⟨√m⟩² = 2.7. Summed over the polar modes, α is 3.95, and with a mean phonon of 80 meV the length √(ħ/2mω) is 4.2 Å. The polaron is bound by 336 meV, and its mass is 9.4. With the band's anisotropy, the coupling adds to the polaron's mass, to first order, as α = 5.32 would in a round band. By direction and band, the masses run from about 0.88 to 6.9 or more, so one mass stands for them only roughly. So heavy a carrier, with so short a length, may really be a small polaron, which this model doesn't describe. Many carriers would lie further from the edge than the band was followed, so the conductivity mass and the polaron's mass are rough. The band is no ellipsoid, and by a rough estimate its warping could change the polaron's mass by over a fifth. So the polaron's mass counts as no value. By another interpolation of the bands, summed over the whole zone with any other valleys, the conductivity mass is about 3.2 instead.", "Each band within 0.12 eV of an edge is calculated out to 0.4 Å⁻¹ from it, and interpolated smoothly between the calculated directions. The conductivity mass is from the carriers' mean squared speed in those bands, by Boltzmann's weights. Their kT is set to two fifths of the phonons' energy, so that a parabolic band's current would be carried at that energy.", "For the coupling and the range of masses, a band is taken as a parabola in each direction, which understates α and the polaron's mass where it flattens further out. Where it doesn't reach the phonons' energy, the parabola is fitted where it comes nearest to that, and is rough. In the coupling, a split-off band counts by its Boltzmann factor at 300 K, or is left out if it's over 0.04 eV away and flat in some direction. A polaron's mass is the conductivity mass times the factor that Feynman's whole solution gives for the ellipsoid that best fits its band."]}, "run_times": {"this_property": ["r²SCAN DFPT Γ-point phonons, permittivity and Born charges with their ground state (28 atoms, 36 k-points, further k-points of its own for the field's response): 95 s on 16 vCPUs (AMD EPYC).", "r²SCAN single point with band energies, 2 runs (28 atoms, 36 k-points): 10 s (bands at 49 k-points) and 17 s (bands at 56 k-points) on 16 vCPUs (AMD EPYC).", "r²SCAN single point with band energies (28 atoms, 36 k-points, bands at 169 k-points): 6.2 min on 4 vCPUs (Intel Xeon).", "Together these used 57 vCPU-minutes."]}}